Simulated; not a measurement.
{"material": "amorphous Ge₃₄In₁₀Te₅₆", "family": "selector and phase-change alloys", "design": {"base": "Te", "second": "In", "second_percent": 10, "third": "Ge", "third_percent": 34, "fourth": null, "fourth_percent": 0}, "nominal_atomic_percent": {"Ge": 34.0, "In": 10.0, "Te": 56.0}, "method": "One cell of this glass, which learned potentials quenched from the melt and DFT then relaxed. One cell's values scatter about the glass's. The melts were cooled under a load, which was chosen to bring six trial glasses near their measured densities. So fast a quench leaves more disorder than a real glass has, and the composition may really crystallise or unmix. VASP then calculated the cells in r²SCAN+rVV10 at one k-point, without spin. A cell counts as relaxed if no force is over 0.15 eV/Å. A learned potential proposes how the ions follow a strain or a field, and directions in which it slides are pinned. That can leave one cell's modulus a fifth too high. The moduli are Voigt's averages, an upper bound. Neighbours are counted within 0.4 Å of the sum of their covalent radii but not across four-membered rings, and their means are over the atoms. The mean bond length averages each kind of bond's median. The formation energy is from the elements' crystals and molecules, whose runs had their own cutoff and k-meshes, with no correction. The electrons' responses are plain r²SCAN's. The spectrum is of independent electrons on a finer mesh, with the empty bands raised by HSE06's shift. Tauc's line is fitted where α is 100,000 to 400,000 per cm. The index is at 1550 nm, from that spectrum alone. The index leaves out the defects' absorption, below the Tauc gap or under 0.25 eV in r²SCAN. A nearly gapless cell's index can be a fifth from the others'.", "check_against_measurements": {"summary": "Against measurements on chalcogenide films and glasses, this method's mean error, and its root-mean-square error in a change, were: density 3% low and 4% (32 cases, and 1 with no value); Young's modulus 14% low and 20% (32 cases); index 7% high and 11% (18 cases); dielectric constant κ 4% high and 24% (8 cases, and 2 with no value); Tauc gap 22% low and 29% (27 cases). Over amorphous materials of all sorts, they were 1% high and 2% for 50 bond lengths, and 1% high and 13% for 53 coordination numbers. Between like materials the Tauc gap did no better than predicting no change. There were too few cases to judge dielectric constant κ. No formation energy or thermal conductivity was compared.", "properties": {"density": {"bar": "met", "least_change_taken_as_resolved": "10%"}, "Young's modulus": {"bar": "missed, with an error in a change of 20%, against a bar of 13% and 44% for predicting no change", "least_change_taken_as_resolved": "22%"}, "refractive index": {"bar": "missed, with an error in a change of 11%, against a bar of 3.5% and 22% for predicting no change", "least_change_taken_as_resolved": "13%"}, "mean bond length": {"bar": "missed, with an error in a change of 2.7% among films, against a bar of 2% and 22% for predicting no change", "least_change_taken_as_resolved": "4%"}, "mean coordination number": {"bar": "missed, with an error in a change of 13% (15% among films), against a bar of 10% and 69% for predicting no change", "least_change_taken_as_resolved": "17%"}}, "failed": {"Tauc gap, between like materials": "an error in a change of 29%, against a bar of 9% and 24% for predicting no change"}}, "atoms_in_the_cell": {"Ge": 34, "In": 10, "Te": 56}, "density_g_per_cm3": 5.444, "youngs_modulus_gpa": 27.001, "mean_coordination": 2.94, "mean_bond_length_angstrom": 2.729, "formation_energy_ev_per_atom": -0.032, "bulk_modulus_gpa": 20.326, "shear_modulus_gpa": 10.559, "failures": [], "structure_from_the_learned_potential": {"cubic_cell_side_angstrom": 14.804, "positions_angstrom": {"Ge": [[12.523, 3.893, 8.216], [11.447, 7.088, 1.141], [8.338, 3.411, 9.093], [11.183, 9.571, 12.579], [13.719, 8.066, 4.924], [13.006, 13.241, 10.059], [10.139, 11.136, 10.5], [5.227, 1.156, 7.499], [5.547, 0.383, 0.817], [10.059, 4.364, 2.168], [5.4, 12.304, 13.555], [0.9, 5.254, 7.493], [2.679, 8.266, 4.851], [11.64, 13.748, 3.33], [1.831, 11.63, 13.934], [0.155, 11.394, 3.166], [0.948, 7.343, 1.005], [1.616, 2.817, 6.701], [0.755, 2.647, 10.655], [4.122, 11.863, 2.269], [12.969, 0.627, 2.048], [8.289, 0.758, 3.129], [6.283, 12.515, 9.611], [14.078, 2.573, 3.126], [9.376, 0.073, 0.998], [1.181, 3.727, 14.525], [3.235, 11.915, 5.852], [4.16, 1.989, 9.65], [0.694, 9.778, 5.113], [7.03, 9.246, 10.622], [4.583, 8.91, 14.41], [12.659, 4.654, 3.289], [10.71, 9.998, 4.071], [1.042, 6.355, 11.774]], "In": [[7.422, 9.153, 6.952], [13.374, 5.412, 12.211], [5.181, 4.97, 7.01], [12.578, 12.562, 14.24], [14.641, 10.398, 11.089], [9.956, 6.036, 5.755], [6.452, 4.558, 1.333], [9.733, 0.225, 8.958], [6.526, 2.522, 12.404], [8.835, 6.965, 13.334]], "Te": [[1.671, 2.638, 2.064], [1.496, 0.981, 8.72], [8.741, 4.396, 14.428], [1.59, 1.7, 12.906], [5.953, 14.447, 3.306], [2.813, 6.343, 2.973], [11.199, 13.568, 11.981], [11.292, 1.67, 0.33], [0.01, 5.696, 4.769], [6.259, 7.407, 12.297], [2.294, 9.919, 1.251], [9.148, 8.67, 9.211], [5.281, 9.745, 8.751], [8.308, 10.823, 4.93], [1.674, 8.438, 10.378], [12.961, 2.925, 10.946], [9.354, 2.045, 11.067], [3.688, 10.715, 12.242], [6.036, 4.444, 9.701], [13.623, 9.906, 13.714], [2.016, 13.252, 3.998], [3.045, 6.956, 7.194], [3.381, 13.793, 0.234], [14.585, 1.434, 5.407], [9.404, 6.916, 2.898], [9.87, 14.679, 4.966], [0.603, 13.118, 11.063], [7.104, 6.557, 5.685], [6.288, 10.697, 0.763], [7.84, 3.357, 3.527], [11.178, 7.054, 11.618], [8.745, 12.541, 8.351], [13.684, 4.878, 0.156], [7.599, 11.388, 11.966], [2.275, 4.726, 10.098], [11.466, 8.479, 6.259], [4.697, 9.948, 4.686], [2.707, 5.862, 13.875], [1.437, 10.808, 7.397], [7.882, 1.748, 7.1], [5.281, 13.369, 6.835], [10.326, 12.413, 1.415], [12.721, 12.027, 4.924], [9.844, 9.114, 0.074], [13.573, 6.394, 8.656], [4.651, 2.78, 0.195], [7.593, 14.655, 13.952], [14.603, 13.97, 0.695], [12.461, 0.176, 8.226], [12.643, 10.813, 9.087], [5.266, 0.052, 11.054], [11.296, 3.655, 5.331], [4.285, 2.693, 5.511], [10.16, 5.2, 8.689], [13.309, 8.641, 2.383], [5.429, 7.097, 1.999]]}}, "structure_relaxed_by_dft": {"cubic_cell_side_angstrom": 14.863, "positions_angstrom": {"Ge": [[12.652, 4.1, 8.206], [11.459, 7.043, 1.166], [8.486, 3.538, 9.19], [11.186, 9.712, 12.68], [13.718, 7.984, 4.922], [13.127, 13.297, 10.079], [10.119, 11.273, 10.473], [5.558, 1.321, 7.554], [5.432, 0.382, 0.746], [10.099, 4.294, 2.172], [5.441, 12.255, 13.726], [0.896, 5.21, 7.753], [2.598, 8.181, 4.869], [11.631, 13.779, 3.261], [1.842, 11.548, 14.05], [0.211, 11.409, 3.214], [0.868, 7.304, 1.056], [1.61, 2.865, 6.509], [0.852, 2.643, 10.623], [4.126, 11.658, 2.443], [12.922, 0.636, 2.001], [8.281, 0.727, 3.038], [6.356, 12.83, 9.5], [14.087, 2.52, 3.123], [9.308, 0.095, 0.87], [1.126, 3.673, 14.56], [3.424, 11.616, 6.177], [4.265, 2.194, 9.577], [0.618, 9.708, 5.117], [7.07, 9.509, 10.73], [4.565, 8.765, 14.546], [12.7, 4.643, 3.287], [10.706, 10.094, 4.08], [1.072, 6.418, 11.873]], "In": [[7.42, 9.261, 7.047], [13.436, 5.526, 12.235], [5.263, 5.069, 7.066], [12.647, 12.621, 14.29], [14.683, 10.415, 11.118], [9.962, 6.038, 5.785], [6.424, 4.514, 1.271], [9.904, 0.326, 8.947], [6.544, 2.722, 12.388], [8.841, 7.047, 13.362]], "Te": [[1.615, 2.531, 2.024], [1.694, 1.065, 8.612], [8.759, 4.47, 14.484], [1.411, 1.598, 12.96], [5.926, 14.515, 3.216], [2.592, 6.17, 3.054], [11.32, 13.623, 12.018], [11.27, 1.661, 0.218], [14.798, 5.591, 4.855], [6.278, 7.55, 12.318], [2.296, 9.835, 1.308], [9.175, 8.805, 9.279], [5.31, 10.108, 8.801], [8.32, 10.898, 4.983], [1.722, 8.488, 10.481], [13.116, 3.032, 10.876], [9.405, 2.043, 11.148], [3.724, 10.682, 12.385], [6.208, 4.661, 9.763], [13.707, 9.975, 13.779], [2.199, 13.005, 4.2], [3.011, 6.932, 7.236], [3.341, 13.719, 0.281], [14.623, 1.263, 5.34], [9.403, 6.843, 2.919], [9.834, 14.675, 4.888], [0.71, 13.098, 10.98], [7.141, 6.684, 5.706], [6.295, 10.524, 0.773], [7.852, 3.295, 3.463], [11.207, 7.181, 11.695], [8.951, 12.671, 8.308], [13.674, 4.803, 0.127], [7.805, 11.608, 12.093], [2.388, 4.782, 10.241], [11.462, 8.51, 6.219], [4.718, 9.644, 4.583], [2.692, 5.826, 13.973], [1.212, 10.672, 7.421], [8.225, 1.95, 7.124], [5.235, 13.651, 7.02], [10.289, 12.495, 1.307], [12.744, 12.12, 4.881], [9.886, 9.099, 0.15], [13.662, 6.624, 8.733], [4.567, 2.776, 0.129], [7.481, 14.83, 13.903], [14.632, 13.946, 0.816], [12.683, 0.288, 8.309], [12.667, 10.845, 9.131], [5.138, 0.245, 11.132], [11.264, 3.619, 5.296], [4.524, 2.79, 5.563], [10.281, 5.374, 8.762], [13.311, 8.611, 2.4], [5.264, 6.95, 2.073]]}}, "run_times": ["melt and quench on a learned NEP in LAMMPS, and an anneal on PET-MAD-S 1.6, 6 runs (100 atoms): 1,053 to 1,311 s each on 4 vCPUs (AMD EPYC).", "r²SCAN+rVV10 relaxation in VASP, 6 runs (100 atoms): 593 to 1,605 s each on 16 vCPUs (AMD EPYC, Intel Xeon).", "r²SCAN response to a field in VASP, 2 runs (100 atoms): 3,508 to 4,196 s each on 16 vCPUs (AMD EPYC).", "r²SCAN+rVV10 force constants in VASP, 2 runs (100 atoms): 466 to 740 s each on 16 vCPUs (AMD EPYC).", "r²SCAN+rVV10 elastic constants in VASP, 6 runs (100 atoms): 752 to 1,523 s each on 16 vCPUs (AMD EPYC, Intel Xeon).", "HSE06 levels in VASP, 4 runs (100 atoms): 186 to 226 s each on 16 vCPUs (AMD EPYC).", "r²SCAN optical spectrum in VASP, 4 runs (100 atoms): 433 to 727 s each on 16 vCPUs (AMD EPYC).", "r²SCAN response to a field in VASP, with no result, 2 runs: 84 to 109 s each on 16 vCPUs (AMD EPYC, Intel Xeon)."]}